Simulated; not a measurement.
{"formula": "CoO", "space_group": "Fm-3m", "property": "the elastic constants, and the bulk, shear and Young's moduli", "method": {"name": "small strains, starting from the crystal as relaxed in r²SCAN", "program": "VASP 6.6.1", "run_in": "r²SCAN", "as_run": ["VASP strained the relaxed crystal, in r²SCAN."], "in_general": "The cell is strained slightly along each independent direction, its atoms are relaxed, and the elastic constants are read from the stresses, in the ground state's own method and magnetic order. The moduli are Hill's means for a dense polycrystal at 0 K. They say how a perfect crystal gives at first, and nothing of when it yields or breaks. Our DFT code, VASP or ABINIT gives the forces and stresses, and our own scripts fit the constants to them. Outside our DFT code they also relax the atoms, and they correct VASP's stress for its cutoff."}, "notes": ["VASP strained the relaxed crystal, in r²SCAN."], "structure": {"cell": {"a": 4.232}, "sites": [["Co", "4a", 0, 0, 0], ["O", "4b", 0.5, 0.5, 0.5]], "relaxed_in": "r²SCAN", "starting_structure": "a measured one from the Crystallography Open Database"}, "values": {"bulk_modulus_in_GPa": 198, "shear_modulus_in_GPa": 68, "Young's_modulus_in_GPa": 184}, "notes_on_the_results": {"notes": ["Elastic constants in GPa (atoms relaxed under strains of about 1%, averaged over magnetic domains): C₁₁ = 297, C₁₂ = 148, C₄₄ = 64.4.", "A polycrystal, by Hill's mean: bulk modulus 198 GPa, shear modulus 68.2 GPa, Young's modulus 184 GPa, Poisson's ratio 0.35."]}, "run_times": {"this_calculation": ["The learned potential PET-OMat, finite-difference Hessian to precondition DFT's relaxation, 5 runs (4 atoms): 1 s each on 4 vCPUs (AMD EPYC), summing to 5 s.", "VASP, r²SCAN relaxation in a fixed cell for the elastic constants, 5 runs (4 atoms, 1,372 k-points, spin-polarised, 1 step): 12 to 33 min each on 16 vCPUs, summing to 2.0 h.", "Together these used 32 vCPU-hours."]}}